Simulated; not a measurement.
{"formula": "Y3Fe6Co2Ni", "space_group": "R-3m", "property": "relaxed structure and formation energy", "method": {"name": "r²SCAN", "program": "dft", "known_error": "On magnetic metals in our tests, it missed measured formation enthalpies by 0.08 eV per atom and volumes by 2% on average. Its competing phases and elements may have used any of our builds. Put on one zero, their energies agreed within 0.13 meV per atom in nine of ten, but about one magnetic run in fifty ended in another state."}, "notes": ["A learned potential took the relaxation's first steps, and DFT finished it. No distortion of lower symmetry was looked for, except any that an order of spins or orbitals brings, so the crystal may be unstable against one.", "The hull is built from a list of measured and predicted phases of these elements, in the same method. Most of those were relaxed by a learned potential and then loosely by DFT, which in a few left the potential's cell as it was.", "In our tests the cohesive energies of 22 transition metals missed by 0.4 eV per atom on average, and a compound carries its elements' errors in proportion.", "The states at the Fermi level are averaged over about 0.1 eV.", "A label such as Y1 counts that element's sites, in the structure's order.", "Our list of phases has no other structure of this formula, so none was compared.", "r²SCAN puts the magnetic metals Cr, Fe and Co too low in energy beside many of their compounds, so one that has been made can seem unstable, most of all where that element is among its competing phases. In our tests, the formation energies of CoSb, Co₂P, Zr₂Co, HfCo₂, FeGe, FeSi and Cr₃Si lay about 0.1 to 0.2 eV per atom above measured ones, but those of Pt's alloys with Cr or Fe (CrPt₃, FePt, FePt₃ and Fe₃Pt) lay about as far below.", "r²SCAN can give a metal moments that are too large, or that the real one lacks, and can choose the wrong order."], "structure": {"cell": {"a": 5.132, "c": 24.481}, "sites": [["Y", "3a", 0, 0, 0], ["Y", "6c", 0, 0, 0.1419], ["Fe", "18h", 0.1668, 0.8332, 0.253], ["Co", "6c", 0, 0, 0.3317], ["Ni", "3b", 0, 0, 0.5]], "relaxed_in": "r²SCAN", "before_relaxation": {"source": "a calculated one from the Open Quantum Materials Database", "space_group": "R-3m", "cell": {"a": 5.049, "c": 24.508}, "sites": [["Y", "3a", 0, 0, 0], ["Y", "6c", 0, 0, 0.1419], ["Fe", "18h", 0.1662, 0.8338, 0.2524], ["Co", "6c", 0, 0, 0.3325], ["Ni", "3b", 0, 0, 0.5]]}}, "values": {"formation_energy_eV_per_atom": -0.073, "energy_above_hull_meV_per_atom": 83, "cohesive_energy_eV_per_atom": 4.61, "band_gap_eV": 0.0, "states_at_fermi_level_per_eV_per_atom": 0.61, "unenhanced_sommerfeld_coefficient_mJ_per_K2_per_mol_of_atoms": 1.44, "density_g_per_cm3": 6.94, "volume_Å3_per_atom": 15.51, "magnetic_order": "ferromagnetic", "kind_of_order_is_decided_in_this_method": true, "net_moment_μB_per_formula_unit": 17.6, "dimensions_of_bonding": 3, "is_polar": false, "nearest_neighbours_Å": {"Fe–Co": 2.43, "Fe–Ni": 2.58, "Y–Co": 2.96, "Y–Fe": 2.98}, "neighbours": {"Y1": "6 Co at 2.96 Å, 12 Fe at 3.23 Å and 2 Y at 3.47 Å", "Y2": "9 Fe (6 at 2.98 and 3 at 3.10 Å), 3 Ni at 3.02 Å and 4 Y (3 at 3.20 and 1 at 3.47 Å)", "Fe": "2 Co at 2.43 and 2.49 Å, 4 Fe (2 at 2.56 and 2 at 2.57 Å), 1 Ni at 2.58 Å and 5 Y (2 at 2.98, 1 at 3.10 and 2 at 3.23 Å) [icosahedron]", "Co": "6 Fe (3 at 2.43 and 3 at 2.49 Å), 3 Y at 2.96 Å and 3 Co at 2.96 Å", "Ni": "6 Fe at 2.58 Å and 6 Y at 3.02 Å [icosahedron]"}, "lowest_mixture_of_other_formulas": [{"formula": "Fe5Co2", "space_group": "R-3m", "share_of_atoms": 0.389, "formation_energy_eV_per_atom": -0.146, "structure_is_from": "Alexandria"}, {"formula": "Y3Ni", "space_group": "Pnma", "share_of_atoms": 0.333, "formation_energy_eV_per_atom": -0.206, "structure_is_from": "the Materials Project"}, {"formula": "Fe4Co", "space_group": "I4/mmm", "share_of_atoms": 0.278, "formation_energy_eV_per_atom": -0.109, "structure_is_from": "Alexandria"}], "energy_above_that_mixture_meV_per_atom": 83}, "notes_on_the_results": {"notes": ["The formation energy is relative to hcp Y (ferromagnetic in r²SCAN, unlike the real metal; the moments lower that metal by about 40 meV per Y atom), ferromagnetic bcc Fe, ferromagnetic fcc Co (lower in r²SCAN than its usual form) and ferromagnetic fcc Ni."]}, "run_times": {"relaxation_and_ground_state": ["The learned potential PET-OMat, first guess at the structure, which DFT may not use (12 atoms): 13 s on 4 vCPUs (AMD EPYC).", "r²SCAN single point (12 atoms, 64 k-points, spin-polarised): 23 s on 4 vCPUs (AMD EPYC).", "r²SCAN relaxation, 3 runs (spin-polarised): from 33 s (24 atoms, 121 k-points, 5 steps) to 88 s (12 atoms, 256 k-points, 6 steps) on 16 vCPUs, summing to 2.8 min.", "r²SCAN single point, 6 runs (12 atoms, 256 k-points, light settings): from 9 s to 45 s (spin-polarised) on 4 vCPUs, summing to 2.6 min.", "r²SCAN single point, 11 runs (spin-polarised): from 13 s (12 atoms, 500 k-points) to 93 s (24 atoms, 128 k-points, light settings) on 16 vCPUs, summing to 5.5 min.", "r²SCAN single point with band energies (12 atoms, 500 k-points, bands at 150 k-points, spin-polarised): 31 s on 16 vCPUs (AMD EPYC).", "Together these used 2.6 vCPU-hours."]}}